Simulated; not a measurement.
{"step": "Al(dmap)(CH3)2* → Al(dmap)(CH3)* + CH3*", "abbreviations": {"dmap": "1-dimethylamino-2-propoxide, C5H12NO"}, "face": "NiAl(110)", "about": "Part of a network of reactions for the thermal atomic layer deposition of NiAl on itself. The slab was cut from the crystal at rev-vdW-DF2's lattice (a = 2.881 Å), and is 6.2 Å thick, with its lowest 50% of atoms held and Al and Ni outermost. In rev-vdW-DF2 it had the lowest surface energy of 8 endings of 5 low-index faces that aren't polar, each in its smallest cell, at chemical potentials midway between those of the film's equilibria with its two neighbouring solids. In rev-vdW-DF2's tests of this slab with Cl, CO and an adatom, a finer k-mesh than the energies' moved an energy of adsorption by up to 0.02 eV (1.2%), a wider cell (where the site was the same) by 0.01 eV (1.1%), and more held layers by 0.04 eV (2.9%), where the percentages are of those energies' mean size.", "method": "Plane-wave PAW DFT in our DFT code. rev-vdW-DF2 made the structures and vibrations, from starts that learned potentials proposed, and r²SCAN+rVV10, optB88-vdW and RPBE are single points on those structures. optB88-vdW is close kin to rev-vdW-DF2, so their agreement shows little, and RPBE has no dispersion, so it binds large fragments too weakly. A star marks what is adsorbed. Each fragment is alone in its cell on a clean face, where a film that grows is crowded and rough. Energies are electronic, with no zero-point energy unless they say so. The slab is Al56Ni56, with its lowest 56 atoms held, in a cell of 1.64 nm² by 25 Å, with a dipole correction. Its k-mesh is 2×2 shifted for structures and 3×3 for energies, which are extrapolated from a Gaussian smearing of 0.2 eV. Each energy had a search for lower electronic states. rev-vdW-DF2's also tested for a magnet, and the other methods have spin only where it found one. Wavenumbers are with the slab held still, so by the reduced mass the stretch of a bond to one of its atoms is too low, by up to about half where that atom is much the lighter. Reactants and products are each at their lowest found, and apart, from runs that aren't among those timed here. Free molecules and solids were relaxed in rev-vdW-DF2 too, in cells and meshes of their own, and each method has one cutoff for them and the slab. Atoms count as bonded within 1.22 times the sum of their covalent radii plus 0.1 Å, and hollows of different stacking aren't told apart.", "search": "The learned potential PET-MAD began 18 scans and 40 guesses with the bonds half made, and refined the lowest, which it also tried at 24 other places. Another learned potential climbed from 32 copies of the lowest tops. DFT tried 3 of the lowest paths, and a lower one may exist. Moves between sites and conformers are taken to be faster than the step. One calculator jumped between all these structures, which is the likely cause of any warning on its trajectory's energy.", "known_errors": ["Against 15 barriers of small molecules on Ru, Rh, Ir and NiAl, derived from measurements (three are those of functionals that match molecular beams, one of them RPBE), the mean absolute error was 0.41 eV (46% of the mean size) in rev-vdW-DF2, 0.50 (55%) in r²SCAN+rVV10, 0.35 (39%) in optB88-vdW and 0.16 (18%) in RPBE. On average rev-vdW-DF2 put the 7 from the gas 0.56 eV (77%) too low, the 5 splittings on the surface 0.29 eV (31%) too low and the 3 recombinations 0.28 eV (22%) too high. In rev-vdW-DF2, 29 differences between them of over 0.2 eV (0.87 on average) were 58% off, and 86% had the right sign. So rev-vdW-DF2 missed our pass mark (0.2 eV and 25%, with differences under 50% off and 85% right in sign). RPBE met it. Trends between faces are barely tested. No measured case had a halogen, a precursor or a large ligand, or was on Mo or a silicide.", "In all 26 whole reactions that were checked against tabulated enthalpies (of metal halides, carbonyls and RuO₄), all four methods put the way from the gaseous precursor to the film too far uphill, by a mean 1.6 to 1.9 eV a molecule (47% to 57% of the mean size). Their spread doesn't show this error, and how it's shared among the steps is unknown.", "A random 162 steps were searched again on PET-MAD alone, about three times as hard and from another seed. In rev-vdW-DF2 its top was over 0.1 eV lower (about 14% of a typical barrier) in 24, and that much higher in 11. Only 10 of the lower ones were converged saddles that lead to the products, and those were at most 0.5 eV lower.", "As a test of the program alone, VASP made r²SCAN+rVV10 single points on the same structures for 1099 steps of smaller fragments without spin. Its barriers differed from our DFT code's by a mean 0.004 eV (0.6% of their mean size), and by at most 0.03."], "outcome": "The top is a saddle that was converged on DFT's forces, with a negative curvature along its mode. DFT relaxations from its two sides gave the structures before and after it. Those could stop at 0.05 eV/Å, so either may be a shelf and no true minimum.", "top_above_the_reactants_eV": {"rev-vdW-DF2": 0.41, "r²SCAN+rVV10": 0.37, "optB88-vdW": 0.45, "RPBE": 0.34, "range": "0.11 eV, 28% of their mean size (0.08 eV without RPBE)"}, "top_above_the_free_molecule_eV": {"rev-vdW-DF2": -1.02, "r²SCAN+rVV10": -1.17, "optB88-vdW": -1.12, "RPBE": 0.56, "range": "1.73 eV, 179% of their mean size (0.15 eV without RPBE)", "signs": "differ, but only by RPBE's"}, "reaction_energy_eV": {"rev-vdW-DF2": -0.12, "r²SCAN+rVV10": -0.37, "optB88-vdW": 0.03, "RPBE": -0.14, "range": "0.40 eV, 242% of their mean size (0.40 eV without RPBE)", "signs": "too near zero to tell"}, "rates": {"about": "By transition-state theory, at kT/h over the highest in free energy of the top and the two sides, with no tunnelling, diffusion or count of equivalent paths. Where two fragments meet, a constant is per site, and is to be multiplied by both coverages. The adsorbate's atoms vibrate harmonically on a rigid slab, with imaginary modes and those under 50 cm⁻¹ raised to that, which understates the entropy of what is loosely bound.", "°C": [200, 300, 400], "forward": {"rev-vdW-DF2_zero_point_change_to_the_top_eV": 0.03, "rev-vdW-DF2_prefactor_over_the_top_at_300_°C_per_s": "8.5e+11", "log10_rate_constant_per_s": {"rev-vdW-DF2": [7.3, 8.1, 8.6], "r²SCAN+rVV10": [7.7, 8.4, 8.9], "optB88-vdW": [6.9, 7.7, 8.3], "RPBE": [8.0, 8.7, 9.2], "range": [1.1, 1.0, 0.9], "range_without_RPBE": [0.8, 0.7, 0.6]}}, "backward": {"rev-vdW-DF2_zero_point_change_to_the_top_eV": 0.03, "rev-vdW-DF2_prefactor_over_the_top_at_300_°C_per_s": "3.6e+12", "log10_rate_constant_per_s": {"rev-vdW-DF2": [6.6, 7.7, 8.4], "r²SCAN+rVV10": [4.4, 5.9, 6.9], "optB88-vdW": [7.8, 8.7, 9.2], "RPBE": [7.2, 8.1, 8.8], "range": [3.4, 2.8, 2.3], "range_without_RPBE": [3.4, 2.8, 2.3]}}, "from_the_gas": {"about": "Of an ideal gas that is trapped at every collision, and then either leaves or takes this step, on 15 sites a nm².", "collisions_per_site_and_s_at_10_Pa": [6400.0, 5800.0, 5400.0], "log10_chance_per_collision": {"rev-vdW-DF2": [0.0, 0.0, -0.1], "r²SCAN+rVV10": [0.0, 0.0, 0.0], "optB88-vdW": [0.0, 0.0, 0.0], "RPBE": [-13.4, -12.2, -11.3], "range": [13.4, 12.2, 11.3], "range_without_RPBE": [0.0, 0.0, 0.1]}}}, "in_rev-vdW-DF2": {"apart": {"Al(dmap)(CH3)2*": "Al to 2 Al and 1 Ni; O to 1 Al; N to 1 Al", "Al(dmap)(CH3)*": "Al to 2 Al and 1 Ni; O to 1 Al", "CH3*": "C to 1 Al and 2 Ni"}, "along_the_path": {"before": {"eV_against_the_top_on_the_structures_mesh": -0.27, "parting_Al1–C2_Å": 1.97, "bonded": "O to 1 Al"}, "top": {"eV_against_the_top_on_the_structures_mesh": 0.0, "parting_Al1–C2_Å": 2.13, "bonded": "Al to 2 Al and 1 Ni; C to 1 Al; O to 1 Al"}, "after": {"eV_against_the_top_on_the_structures_mesh": -0.16, "parting_Al1–C2_Å": 3.07, "bonded": "Al to 2 Al and 2 Ni; C to 1 Al; O to 1 Al"}}, "at_the_top": {"bonds_to_the_slab_Å": {"Al1–Ni(s)": [2.78], "Al1–Al(s)": [2.88, 3.15], "C2–Al(s)": [2.43], "O16–Al(s)": [1.86]}, "own_bonds_Å": {"Al1–C2": 2.13, "Al1–C6": 1.99, "C10–C14": 1.52, "Al1–O16": 1.92, "C14–O16": 1.44, "C14–C17": 1.52, "Al1–N20": 2.25, "C17–N20": 1.49, "N20–C21": 1.48, "N20–C25": 1.49}, "bader_charge_e": -0.29, "bader_charges_e": {"Al1": 2.21, "C2": -0.8, "C6": -0.67, "C10": 0.02, "C14": 0.46, "O16": -1.43, "C17": 0.29, "N20": -1.06, "C21": 0.3, "C25": 0.28}, "work_function_eV": {"clean": 4.87, "with_it": 3.79}, "d_band_centre_of_the_bonded_atoms_when_clean_eV": -1.54, "largest_move_of_a_slab_atom_Å": 0.2, "wavenumbers_cm-1": "34i 50 55 73 84 116 141 146 161 170 182 194 199 226 252 261 270 280 290 316 341 375 407 426 447 458 508 531 580 627 641 680 697 795 845 906 918 971 994 1039 1071 1082 1109 1160 1167 1171 1183 1222 1273 1309 1341 1350 1368 1375 1386 1394 1396 1403 1413 1429 1432 1438 1444 1455 1457 1463 2852 2891 2909 2910 2919 2923 2942 2951 2968 2975 2987 2990 2996 3006 3013 3032 3053 3076", "structure_Å": "Al1 0.00 0.00 2.36; C2 -0.92 1.91 2.62; H3 -0.50 2.92 2.46; H4 -2.00 1.96 2.41; H5 -0.86 1.72 3.71; C6 -1.36 -1.07 3.34; H7 -2.38 -0.76 3.03; H8 -1.31 -0.94 4.43; H9 -1.28 -2.15 3.12; C10 1.80 -2.74 3.87; H11 0.84 -2.47 4.33; H12 1.65 -3.65 3.28; H13 2.53 -2.96 4.67; C14 2.34 -1.64 2.97; H15 3.23 -2.03 2.44; O16 1.37 -1.29 1.96; C17 2.75 -0.31 3.60; H18 3.39 0.21 2.87; H19 3.33 -0.45 4.53; N20 1.57 0.58 3.85; C21 1.07 0.37 5.23; H22 1.84 0.67 5.96; H23 0.18 0.99 5.40; H24 0.80 -0.68 5.39; C25 2.03 1.99 3.73; H26 2.89 2.17 4.40; H27 1.21 2.67 4.01; H28 2.33 2.18 2.70; Al(s) -0.78 1.74 0.20; Al(s) 1.56 -1.60 0.14; Ni(s) -0.79 -0.71 -0.21"}}, "notes": ["Whatever has over nine atoms other than H is in a wider cell than the rest. Each energy is taken against its own cell's clean slab.", "In RPBE the reactant lies above the free molecule at this structure, so that method's rates here mean little.", "No barrier was sought between the gas and its adsorbed state."], "run_times": ["a search for a fragment's poses with the learned potential PET-MAD (140 atoms): 1,595 s on 16 vCPUs (AMD EPYC).", "a search for a step's saddles with the learned potential PET-MAD (140 atoms): 2,209 s on 16 vCPUs (AMD EPYC).", "rev-vdW-DF2 search for a saddle and its ends in our DFT code, with the learned potential PET-MAD choosing the steps (140 atoms): 2,654 s on 16 vCPUs (AMD EPYC).", "rev-vdW-DF2 relaxation of a slab in our DFT code (112 atoms): 39 s on 16 vCPUs (AMD EPYC).", "rev-vdW-DF2 single point on a slab in our DFT code, with a search for lower electronic states, 3 runs (112 to 140 atoms): 30 to 718 s each on 16 vCPUs (AMD EPYC).", "r²SCAN+rVV10 single point on a slab in our DFT code, with a search for lower electronic states, 2 runs (112 to 140 atoms): 181 to 360 s each on 16 vCPUs (AMD EPYC).", "optB88-vdW single point on a slab in our DFT code, with a search for lower electronic states, 2 runs (112 to 140 atoms): 49 to 147 s each on 16 vCPUs (AMD EPYC).", "RPBE single point on a slab in our DFT code, with a search for lower electronic states, 2 runs (112 to 140 atoms): 39 to 121 s each on 16 vCPUs (AMD EPYC).", "searches for saddles and their ends with a learned potential, and not DFT (140 atoms): 34 s on one shared H100.", "rev-vdW-DF2 force constants of an adsorbate by finite differences in our DFT code, 5 runs (140 atoms): 970 to 1,720 s each on 16 vCPUs (AMD EPYC)."]}